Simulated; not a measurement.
{"step": "SiH2Cl2* → SiHCl2* + H*", "face": "TaSi₂(10-12)", "about": "Part of a network of reactions for the thermal atomic layer deposition of TaSi2 on itself. The slab was cut from the crystal at rev-vdW-DF2's lattice (a = 4.800, c = 6.586 Å), and is 7.6 Å thick, with its lowest 52% of atoms held and Si outermost. In rev-vdW-DF2 it had the lowest surface energy of 24 endings of 6 low-index faces that aren't polar, each in its smallest cell, at chemical potentials midway between those of the film's equilibria with its two neighbouring solids. In rev-vdW-DF2's tests of this slab with Cl, CO and an adatom, a finer k-mesh than the energies' moved an energy of adsorption by up to 0.009 eV (0.6%), a wider cell (where the site was the same) by 0.01 eV (0.7%), and more held layers by 0.06 eV (3.8%), where the percentages are of those energies' mean size.", "method": "Plane-wave PAW DFT in our DFT code. rev-vdW-DF2 made the structures and vibrations, from starts that learned potentials proposed, and r²SCAN+rVV10, optB88-vdW and RPBE are single points on those structures. optB88-vdW is close kin to rev-vdW-DF2, so their agreement shows little, and RPBE has no dispersion, so it binds large fragments too weakly. A star marks what is adsorbed. Each fragment is alone in its cell on a clean face, where a film that grows is crowded and rough. Energies are electronic, with no zero-point energy unless they say so. The slab is Ta27Si60, with its lowest 45 atoms held, in a cell of 1.53 nm² by 22.5 Å, with a dipole correction. Its k-mesh is 2×2 shifted for structures and 3×3 shifted for energies, which are extrapolated from a Gaussian smearing of 0.2 eV. Each energy had a search for lower electronic states. rev-vdW-DF2's also tested for a magnet, and the other methods have spin only where it found one. Wavenumbers are with the slab held still, so by the reduced mass the stretch of a bond to one of its atoms is too low, by up to about half where that atom is much the lighter. Reactants and products are each at their lowest found, and apart, from runs that aren't among those timed here. For a metal complex that any cycle doses, a whole silane, H2, O2, O3 and N2O, that is only among the forms in which it lands from the gas. Free molecules and solids were relaxed in rev-vdW-DF2 too, in cells and meshes of their own, and each method has one cutoff for them and the slab. Atoms count as bonded within 1.22 times the sum of their covalent radii plus 0.1 Å, and hollows of different stacking aren't told apart.", "search": "The learned potential PET-MAD began 18 scans and 40 guesses with the bonds half made, and refined the lowest, which it also tried at 24 other places. Another learned potential climbed from 32 copies of the lowest tops. DFT tried 3 of the lowest paths, and a lower one may exist. Moves between sites and conformers are taken to be faster than the step. One calculator jumped between all these structures, which is the likely cause of any warning on its trajectory's energy.", "known_errors": ["Against 15 barriers of small molecules on Ru, Rh, Ir and NiAl, derived from measurements (three are those of functionals that match molecular beams, one of them RPBE), the mean absolute error was 0.41 eV (46% of the mean size) in rev-vdW-DF2, 0.50 (55%) in r²SCAN+rVV10, 0.35 (39%) in optB88-vdW and 0.16 (18%) in RPBE. On average rev-vdW-DF2 put the 7 from the gas 0.56 eV (77%) too low, the 5 splittings on the surface 0.29 eV (31%) too low and the 3 recombinations 0.28 eV (22%) too high. In rev-vdW-DF2, 29 differences between them of over 0.2 eV (0.87 on average) were 58% off, and 86% had the right sign. So rev-vdW-DF2 missed our pass mark (0.2 eV and 25%, with differences under 50% off and 85% right in sign). RPBE met it. Trends between faces are barely tested. No measured case had a halogen, a precursor or a large ligand, or was on Mo or a silicide.", "A random 162 steps were searched again on PET-MAD alone, about three times as hard and from another seed. In rev-vdW-DF2 its top was over 0.1 eV lower (about 14% of a typical barrier) in 24, and that much higher in 11. Only 10 of the lower ones were converged saddles that lead to the products, and those were at most 0.5 eV lower.", "As a test of the program alone, VASP made r²SCAN+rVV10 single points on the same structures for 1099 steps of smaller fragments without spin. Its barriers differed from our DFT code's by a mean 0.004 eV (0.6% of their mean size), and by at most 0.03."], "outcome": "The top is a saddle that was converged on DFT's forces, with a negative curvature along its mode. DFT relaxations from its two sides gave the structures before and after it. Those could stop at 0.05 eV/Å, so either may be a shelf and no true minimum.", "top_above_the_reactants_eV": {"rev-vdW-DF2": 0.04, "r²SCAN+rVV10": 0.06, "optB88-vdW": 0.05, "RPBE": 0.06, "range": "0.02 eV, of values near zero (0.02 eV without RPBE)"}, "top_above_the_free_molecule_eV": {"rev-vdW-DF2": -0.84, "r²SCAN+rVV10": -0.85, "optB88-vdW": -0.68, "RPBE": 0.08, "range": "0.93 eV, 152% of their mean size (0.17 eV without RPBE)", "signs": "differ, but only by RPBE's"}, "reaction_energy_eV": {"rev-vdW-DF2": -0.35, "r²SCAN+rVV10": -0.46, "optB88-vdW": -0.43, "RPBE": -0.33, "range": "0.13 eV, 33% of their mean size (0.11 eV without RPBE)", "signs": "agree"}, "rates": {"about": "By transition-state theory, at kT/h over the highest in free energy of the top and the two sides, with no tunnelling, diffusion or count of equivalent paths. Where two fragments meet, a constant is per site, and is to be multiplied by both coverages. The adsorbate's atoms vibrate harmonically on a rigid slab, with imaginary modes and those under 50 cm⁻¹ raised to that, which understates the entropy of what is loosely bound.", "°C": [200, 300, 400], "forward": {"rev-vdW-DF2_zero_point_change_to_the_top_eV": -0.05, "rev-vdW-DF2_prefactor_over_the_top_at_300_°C_per_s": "1.0e+13", "log10_rate_constant_per_s": {"rev-vdW-DF2": [13.0, 13.1, 13.1], "r²SCAN+rVV10": [12.9, 13.0, 13.0], "optB88-vdW": [12.9, 13.0, 13.0], "RPBE": [12.9, 13.0, 13.0], "range": [0.1, 0.1, 0.1], "range_without_RPBE": [0.1, 0.1, 0.1]}}, "backward": {"rev-vdW-DF2_zero_point_change_to_the_top_eV": -0.05, "rev-vdW-DF2_prefactor_over_the_top_at_300_°C_per_s": "6.5e+12", "log10_rate_constant_per_s": {"rev-vdW-DF2": [9.1, 9.8, 10.3], "r²SCAN+rVV10": [7.8, 8.8, 9.4], "optB88-vdW": [8.2, 9.0, 9.6], "RPBE": [9.2, 9.9, 10.4], "range": [1.4, 1.1, 1.0], "range_without_RPBE": [1.3, 1.0, 0.9]}}, "from_the_gas": {"about": "Of an ideal gas that is trapped at every collision, and then either leaves or takes this step, on 15 sites a nm².", "collisions_per_site_and_s_at_10_Pa": [8000.0, 7300.0, 6700.0], "log10_chance_per_collision": {"rev-vdW-DF2": [0.0, 0.0, 0.0], "r²SCAN+rVV10": [0.0, 0.0, 0.0], "optB88-vdW": [0.0, 0.0, 0.0], "RPBE": [-4.6, -4.4, -4.2], "range": [4.6, 4.4, 4.2], "range_without_RPBE": [0.0, 0.0, 0.0]}}}, "in_rev-vdW-DF2": {"apart": {"SiH2Cl2*": "Si to 1 Si and 2 Ta; H to 1 Ta (×2)", "SiHCl2*": "Si to 1 Si and 1 Ta; H to 1 Ta", "H*": "H to 1 Si and 1 Ta"}, "along_the_path": {"before": {"eV_against_the_top_on_the_structures_mesh": -0.04, "parting_Si2–H3_Å": 1.72, "bonded": "Si to 1 Si and 2 Ta; H to 1 Ta (×2)"}, "top": {"eV_against_the_top_on_the_structures_mesh": 0.0, "parting_Si2–H3_Å": 2.03, "bonded": "Si to 1 Si and 2 Ta; H to 1 Ta (×2)"}, "after": {"eV_against_the_top_on_the_structures_mesh": -0.22, "parting_Si2–H3_Å": 2.77, "bonded": "Si to 1 Si and 2 Ta; H to 1 Si and 1 Ta; H to 1 Ta"}}, "at_the_top": {"bonds_to_the_slab_Å": {"Si2–Ta(s)": [2.59, 2.78], "Si2–Si(s)": [2.69], "H3–Ta(s)": [1.86], "H4–Ta(s)": [1.93]}, "own_bonds_Å": {"Cl1–Si2": 2.11, "Si2–H4": 1.66, "Si2–Cl5": 2.12}, "bader_charge_e": -0.78, "bader_charges_e": {"Cl1": -0.73, "Si2": 1.61, "H3": -0.35, "H4": -0.6, "Cl5": -0.71}, "work_function_eV": {"clean": 4.94, "with_it": 5.08}, "d_band_centre_of_the_bonded_atoms_when_clean_eV": 0.62, "largest_move_of_a_slab_atom_Å": 0.17, "wavenumbers_cm-1": "453i 56 65 79 135 145 227 245 454 470 527 575 1312 1383 1563", "structure_Å": "Cl1 0.00 0.00 2.47; Si2 1.59 0.65 1.24; H3 1.13 2.53 0.61; H4 2.52 -0.72 1.24; Cl5 2.75 1.58 2.75; Ta(s) 1.36 1.79 -1.08; Ta(s) 2.71 -1.05 -0.65; Si(s) 3.84 1.36 -0.04"}}, "run_times": ["a search for a fragment's poses with the learned potential PET-MAD (92 atoms): 640 s on 16 vCPUs (AMD EPYC).", "a search for a step's saddles with the learned potential PET-MAD (92 atoms): 696 s on 16 vCPUs (AMD EPYC).", "rev-vdW-DF2 search for a saddle and its ends in our DFT code, with the learned potential PET-MAD choosing the steps (92 atoms): 1,010 s on 16 vCPUs (AMD EPYC).", "rev-vdW-DF2 relaxation of a slab in our DFT code (87 atoms): 36 s on 16 vCPUs (AMD EPYC).", "rev-vdW-DF2 single point on a slab in our DFT code, with a search for lower electronic states, 3 runs (87 to 92 atoms): 24 to 346 s each on 16 vCPUs (AMD EPYC).", "r²SCAN+rVV10 single point on a slab in our DFT code, with a search for lower electronic states, 2 runs (87 to 92 atoms): 109 to 234 s each on 16 vCPUs (AMD EPYC).", "optB88-vdW single point on a slab in our DFT code, with a search for lower electronic states, 2 runs (87 to 92 atoms): 45 to 100 s each on 16 vCPUs (AMD EPYC).", "RPBE single point on a slab in our DFT code, with a search for lower electronic states, 2 runs (87 to 92 atoms): 39 to 67 s each on 16 vCPUs (AMD EPYC).", "searches for saddles and their ends with a learned potential, and not DFT (92 atoms): 25 s on one shared H100.", "rev-vdW-DF2 force constants of an adsorbate by finite differences in our DFT code (92 atoms): 754 s on 16 vCPUs (AMD EPYC)."]}